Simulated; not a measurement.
{"series": "Rh on Ba's site in different crystals", "what_changes": "the host, in order of its band gap", "about": "These values are gathered from the members' own records, and the series may have further members that aren't given here. A pair of members is compared in the methods that have both. The methods disagree on it if two put it in opposite orders, each by more than any stated margin, and it's otherwise too close to tell if one is within that margin. Signs are counted likewise. A percentage is null where the mean size is within the margin. Agreement between methods doesn't show that they're right.", "quantities": [{"quantity": "the donor level, at which it stops being positive, in eV below the conduction-band bottom", "methods_and_checks": ["Each member is one guest atom in a supercell at one k-point, corrected for the cell's size, and usually by a larger cell in r²SCAN, which in narrow gaps has four. With VASP its structures were searched for in PBEsol and relaxed in r²SCAN, with rVV10 where that is named. The hybrids HSE06 and DD-RSH-CAM, in our DFT code, start mainly from those and from each other's, and r²SCAN's levels are set against HSE06's band edges, so the three aren't independent. Spin–orbit coupling is left out. Where an element has several sites, members may be on different ones. A value that isn't settled is left out, and the members' own records have further doubts. On 104 measured levels r²SCAN was 14% of the gap off on average, which passed our mark. It missed on 3d metals on a site and in Ge. On 105 measured levels HSE06 was 13% of the gap off on average, which passed our mark. It missed on 3d metals on a site, on interstitials and in Ge. On 98 measured levels DD-RSH-CAM was 16% of the gap off on average, which passed our mark. It missed on 3d metals on a site, on interstitials, in Ge, on single acceptors, on interstitial hydrogen and on 3d metals. The tests of the method as it's run here weren't blind: the calculation, and our rules for which values count, were refined after results on those cases had been seen, though nothing was fitted to them. In earlier blind tests against measurement, all three passed our mark on hydrogen and missed it on single donors, and r²SCAN passed it on 3d metals and missed it on single acceptors. A level in the gap is never negative, so the tally of signs says nothing here."], "members": [{"member": "BaTiO3 (P4mm)", "note": "The host is probably unstable at 0 K.", "r²SCAN": 1.18, "HSE06": 1.49, "DD-RSH-CAM": 2.13}, {"member": "BaTiO3 (R3m)", "r²SCAN": 1.45, "HSE06": 1.78, "DD-RSH-CAM": 2.42}], "agreement": {"margin": 0.05, "all methods": {"on_each_member's_sign": {"agree": 2, "disagree": 0}, "on_each_pair's_order": {"agree": 1, "disagree": 0}}, "HSE06 against r²SCAN": {"on_each_member's_sign": {"agree": 2, "disagree": 0}, "on_each_pair's_order": {"agree": 1, "disagree": 0}, "mean_difference": 0.32, "mean_absolute_difference_as_percent_of_the_mean_size": 24.3, "mean_absolute_difference_in_changes_between_members_as_percent_of_their_mean_size": 7.4}, "DD-RSH-CAM against r²SCAN": {"on_each_member's_sign": {"agree": 2, "disagree": 0}, "on_each_pair's_order": {"agree": 1, "disagree": 0}, "mean_difference": 0.96, "mean_absolute_difference_as_percent_of_the_mean_size": 73.0, "mean_absolute_difference_in_changes_between_members_as_percent_of_their_mean_size": 7.4}}}, {"quantity": "the acceptor level, at which it turns negative, in eV above the valence-band top", "methods_and_checks": ["Each member is one guest atom in a supercell at one k-point, corrected for the cell's size, and usually by a larger cell in r²SCAN, which in narrow gaps has four. With VASP its structures were searched for in PBEsol and relaxed in r²SCAN, with rVV10 where that is named. The hybrids HSE06 and DD-RSH-CAM, in our DFT code, start mainly from those and from each other's, and r²SCAN's levels are set against HSE06's band edges, so the three aren't independent. Spin–orbit coupling is left out. Where an element has several sites, members may be on different ones. A value that isn't settled is left out, and the members' own records have further doubts. On 104 measured levels r²SCAN was 14% of the gap off on average, which passed our mark. It missed on 3d metals on a site and in Ge. On 105 measured levels HSE06 was 13% of the gap off on average, which passed our mark. It missed on 3d metals on a site, on interstitials and in Ge. On 98 measured levels DD-RSH-CAM was 16% of the gap off on average, which passed our mark. It missed on 3d metals on a site, on interstitials, in Ge, on single acceptors, on interstitial hydrogen and on 3d metals. The tests of the method as it's run here weren't blind: the calculation, and our rules for which values count, were refined after results on those cases had been seen, though nothing was fitted to them. In earlier blind tests against measurement, all three passed our mark on hydrogen and missed it on single donors, and r²SCAN passed it on 3d metals and missed it on single acceptors. A level in the gap is never negative, so the tally of signs says nothing here."], "members": [{"member": "BaTiO3 (P4mm)", "note": "The host is probably unstable at 0 K.", "r²SCAN": 2.46, "HSE06": 2.52, "DD-RSH-CAM": 3.25}, {"member": "BaTiO3 (R3m)", "r²SCAN": 2.71, "HSE06": 2.76, "DD-RSH-CAM": 3.52}], "agreement": {"margin": 0.05, "all methods": {"on_each_member's_sign": {"agree": 2, "disagree": 0}, "on_each_pair's_order": {"agree": 1, "disagree": 0}}, "HSE06 against r²SCAN": {"on_each_member's_sign": {"agree": 2, "disagree": 0}, "on_each_pair's_order": {"agree": 1, "disagree": 0}, "mean_difference": 0.055, "mean_absolute_difference_as_percent_of_the_mean_size": 2.1, "mean_absolute_difference_in_changes_between_members_as_percent_of_their_mean_size": 4.0}, "DD-RSH-CAM against r²SCAN": {"on_each_member's_sign": {"agree": 2, "disagree": 0}, "on_each_pair's_order": {"agree": 1, "disagree": 0}, "mean_difference": 0.8, "mean_absolute_difference_as_percent_of_the_mean_size": 30.9, "mean_absolute_difference_in_changes_between_members_as_percent_of_their_mean_size": 8.0}}}, {"quantity": "formation energy from the elements at 0 K, with the Fermi level in mid-gap, in eV", "methods_and_checks": ["The guest comes from its element at 0 K, and any atom that it replaces returns to its own, so no compound limits their chemical potentials. The Fermi level is in the middle of HSE06's gap, and each method has its own lowest charge there. The elements have r²SCAN's structures and magnetic orders in each method, but for weak moments and moves worth under 0.05 eV, and any change that r²SCAN found in a larger supercell is added in each. Unless it's noted otherwise, the r²SCAN and rev-vdW-DF2 values are VASP's, shifted by our DFT code's difference from it on single points in r²SCAN. The HSE06 value comes from the same code and supercells as its levels, with no dispersion forces. The rev-vdW-DF2 value comes from single points in VASP on r²SCAN's structures and spins, at each charge within 0.5 eV of the lowest in r²SCAN. HSE06's and rev-vdW-DF2's formation energies haven't been checked against measurements."], "members": [{"member": "BaTiO3 (P4mm)", "note": "HSE06's value rests on elemental Rh, and a hybrid is poorly suited to a metal with partly filled d bands. The host is probably unstable at 0 K.", "r²SCAN": 7.19, "HSE06": 6.47, "rev-vdW-DF2": 7.46}, {"member": "BaTiO3 (R3m)", "note": "HSE06's value rests on elemental Rh, and a hybrid is poorly suited to a metal with partly filled d bands.", "r²SCAN": 7.42, "HSE06": 6.79, "rev-vdW-DF2": 7.67}], "agreement": {"margin": 0.1, "all methods": {"on_each_member's_sign": {"agree": 2, "disagree": 0}, "on_each_pair's_order": {"agree": 1, "disagree": 0}}, "HSE06 against r²SCAN": {"on_each_member's_sign": {"agree": 2, "disagree": 0}, "on_each_pair's_order": {"agree": 1, "disagree": 0}, "mean_difference": -0.675, "mean_absolute_difference_as_percent_of_the_mean_size": 9.2, "mean_absolute_difference_in_changes_between_members_as_percent_of_their_mean_size": 39.1}, "rev-vdW-DF2 against r²SCAN": {"on_each_member's_sign": {"agree": 2, "disagree": 0}, "on_each_pair's_order": {"agree": 1, "disagree": 0}, "mean_difference": 0.26, "mean_absolute_difference_as_percent_of_the_mean_size": 3.6, "mean_absolute_difference_in_changes_between_members_as_percent_of_their_mean_size": 8.7}}}]}